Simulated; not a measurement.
{"formula": "Ca3SbN", "space_group": "Pm-3m", "property": "large polarons", "method": {"name": "r²SCAN, by Fröhlich's model and Feynman's solution of it, from the band masses, the Born charges and the vibrations at Γ", "program": "dft", "known_error": "In our tests on six simple semiconductors and halides, the electrons' coupling lay within 20% of the value that follows from measurements in five (listed by Devreese, arXiv:cond-mat/0004497) and was half of it in CuCl (whose measured phonon we took from memory), and holes, edges of d or f bands and compounds of Pb, Bi or Po weren't tested."}, "notes": ["Spin–orbit coupling is left out. Where an edge is made of the levels of Sb, other than s levels, it can change that carrier's mass severalfold, and the other values change with the mass.", "Masses are in electron masses, at the polar phonons' energy from each band edge, and α is the Fröhlich coupling. The model leaves out short-range forces, which can trap a carrier whatever its α.", "The remaining notes are on the crystal's structure and ground state.", "With spin–orbit coupling a gap in r²SCAN is usually too narrow, so it needn't be nearer the real one than the gap without."], "caution": "Some of these results are doubtful; see the notes after them.", "structure": {"cell": {"a": 4.846}, "sites": [["Ca", "3c", 0, 0.5, 0.5], ["Sb", "1a", 0, 0, 0], ["N", "1b", 0.5, 0.5, 0.5]], "relaxed_in": "r²SCAN", "starting_structure": "a calculated one from the Materials Project"}, "values": {"electron_frohlich_coupling": 0.729, "electron_polaron_binding_meV": 29, "electron_polaron_mass_m_e": 0.3, "hole_frohlich_coupling": 0.711, "hole_polaron_binding_meV": 28, "hole_polaron_mass_m_e": 0.32, "mean_longitudinal_polar_phonon_meV": 39}, "ground_state": {"method": "r²SCAN", "program": "dft", "energy_above_hull_meV_per_atom": 0, "magnetic_order": "none"}, "notes_on_the_results": {"notes": ["ε∞ is 8.64 and ε₀ is 23.1, and 1/ε∞ − 1/ε₀, as a mean over directions, is 0.0724. The longitudinal polar modes that screen most lie between 18 and 53 meV. One mean stands for them only roughly.", "Electrons, at Γ: the conductivity mass is 0.26, and α uses ⟨√m⟩² = 0.27, over 2 bands. Summed over the polar modes, α is 0.73, and with a mean phonon of 39 meV the length √(ħ/2mω) is 19.0 Å. The polaron is bound by 28.6 meV, and its mass is 0.30. By direction and band, the masses run from about 0.13 to 0.78 or more, so one mass stands for them only roughly.", "Holes, at Γ: the conductivity mass is 0.29, and α uses ⟨√m⟩² = 0.26, over 3 bands. Summed over the polar modes, α is 0.71, and with a mean phonon of 39 meV the length √(ħ/2mω) is 19.4 Å. The polaron is bound by 27.9 meV, and its mass is 0.32. By direction and band, the masses run from about 0.11 to 0.41 or more, so one mass stands for them only roughly.", "With so narrow a calculated gap, ε∞ and a light band's mass can be far off, and the polarons' values with them.", "The remaining notes are on the crystal's structure and ground state.", "Learned potentials relaxed some other structures of this formula and put them higher, and DFT didn't calculate them, so one may still be lower.", "Without spin–orbit coupling, a narrow gap in r²SCAN of a compound of Sb, Te, Hg or Tl can be too wide as well as too narrow."]}, "run_times": {"this_property": ["r²SCAN DFPT Γ-point phonons, permittivity and Born charges with their ground state (5 atoms, 500 k-points, 1,372-point k-mesh for the density and further k-points of its own for the field's response): 48 s on 16 vCPUs (AMD EPYC).", "r²SCAN single point with band energies (5 atoms, 256 k-points, bands at 49 k-points): 6 s on 4 vCPUs (AMD EPYC).", "Together these used 13 vCPU-minutes."]}}